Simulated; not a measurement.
{"formula": "MnSnF4", "space_group": "P-1", "property": "dielectric response", "method": {"name": "r²SCAN+U (U = 1.7 eV on Mn) finite displacements for the vibrations and the Born charges, by forces and Berry phases, and HSE06 perturbation theory for the electronic permittivity, at 0 K, in its magnetic order", "program": "dft", "known_error": "In our tests of this method on magnetic insulators in which HSE06 gave a value, most of them with a U, the electronic permittivity was typically 5% from the measured one (12 crystals, whose mean errors reached 10%), and the static one typically 7% (15, many measured at room temperature, whose mean errors reached 21%)."}, "notes": ["Perturbation theory here doesn't take r²SCAN with spin, so the electronic permittivity is HSE06's, on the same structure.", "The indices and the reflectance, at normal incidence, hold well below the gap and above the vibrations, and the polarisability is by Clausius and Mossotti's relation. A single permittivity is a mean over directions, and the single index and the reflectance follow from the mean electronic permittivity. The principal indices are listed lowest first, and the birefringence is their spread.", "Tensors have x along a and y in the plane of a and b, and a Born tensor is that of the atom at its site's listed position, with a row for each direction of the field. An element's sites are numbered in the structure's order.", "The listed frequencies are harmonic, at Γ and transverse, with each degenerate set given once. Stability away from Γ wasn't calculated.", "The values leave out spin–orbit coupling.", "The remaining notes are on the crystal's structure and ground state.", "In our tests on five chlorides and bromides, the gap in r²SCAN with a U was up to 1.5 eV too narrow. We have tested no fluoride, whose gap may be several eV too narrow.", "r²SCAN+U can choose the wrong magnetic order, or give one to a crystal that really has none."], "structure": {"cell": {"a": 5.192, "b": 5.552, "c": 6.847, "alpha": 71.22, "beta": 70.49, "gamma": 89.35}, "sites": [["Mn", "1a", 0, 0, 0], ["Mn", "1e", 0.5, 0.5, 0], ["Sn", "2i", 0.2253, 0.7336, 0.5615], ["F", "2i", 0.0246, 0.9883, 0.3095], ["F", "2i", 0.173, 0.4597, 0.3108], ["F", "2i", 0.2303, 0.3664, 0.8691], ["F", "2i", 0.3569, 0.8411, 0.8656]], "relaxed_in": "r²SCAN+U (U = 1.7 eV on Mn)", "starting_structure": "a calculated one from the Alexandria database"}, "values": {"static_permittivity": null, "electronic_permittivity": 2.93, "ionic_permittivity": null, "refractive_index": 1.71, "principal_refractive_indices": [1.673, 1.718, 1.745], "birefringence": 0.072, "reflectance_below_the_gap": 0.069, "electronic_polarisability_Å3_per_formula_unit": 8.19, "static_permittivity_tensor": null, "electronic_permittivity_tensor": [[2.93, -0.01, 0.05], [-0.01, 3.04, -0.02], [0.05, -0.02, 2.82]], "born_charges_e": [{"site": "Mn1", "mean": 2.53, "tensor": [[2.09, 0.11, -0.14], [0.07, 2.73, 0.28], [-0.26, 0.14, 2.76]]}, {"site": "Mn2", "mean": 2.47, "tensor": [[2.67, -0.28, 0.11], [-0.16, 2.04, -0.04], [0.27, -0.02, 2.7]]}, {"site": "Sn", "mean": 3.06, "tensor": [[3.23, -0.13, 0.31], [-0.1, 3.1, -0.22], [0.36, -0.15, 2.85]]}, {"site": "F1", "mean": -1.46, "tensor": [[-1.43, 0.61, -0.36], [0.76, -1.57, -0.22], [-0.42, -0.15, -1.38]]}, {"site": "F2", "mean": -1.41, "tensor": [[-1.83, -0.43, 0.45], [-0.64, -1.17, -0.08], [0.38, -0.16, -1.22]]}, {"site": "F3", "mean": -1.36, "tensor": [[-1.1, -0.13, -0.21], [-0.18, -1.41, 0.54], [-0.17, 0.46, -1.55]]}, {"site": "F4", "mean": -1.33, "tensor": [[-1.24, 0.17, -0.17], [0.2, -1.33, -0.14], [-0.15, -0.07, -1.42]]}], "infrared_active_frequencies_cm-1": [33, 66, 92, 116, 119, 156, 171, 185, 210, 220, 233, 253, 280, 306, 309, 357, 380, 413], "permittivity_that_each_adds": null, "other_optical_frequencies_cm-1": [52, 85, 112, 126, 130, 161, 181, 215, 238, 250, 270, 295, 336, 412, 452], "highest_polar_longitudinal_frequency_cm-1": 497}, "ground_state": {"method": "r²SCAN+U", "program": "dft", "energy_above_hull_meV_per_atom": 18, "magnetic_order": "antiferromagnetic"}, "notes_on_the_results": {"notes": ["The static permittivity is too unsure to count as a result. It rests on a polar vibration so soft, at 33 cm⁻¹, that a small error in the forces would change it by more than a fifth. As calculated, the static permittivity would be principal values of 8.27, 21.7 and 132, with a mean of 54.0. The polar vibrations' mean frequency, weighted by what each adds and taken over inverse squares, is only roughly 38 cm⁻¹.", "The lowest optical vibration's kinetic energy is 62% F and 30% Sn, and the highest one's 100% F.", "The structure's symmetry forbids piezoelectricity.", "For comparison, the crystal was relaxed again and calculated wholly in PBEsol, with a U of 3.9 eV on Mn. Its volume there is 0.5% smaller. Its gap on the k-mesh is then 3.13 eV. That gives a mean electronic permittivity of 3.26 and a static one of 25.6, with the lowest vibration at 52 cm⁻¹. That relaxation, and any run in PBEsol with phonons or Berry phases, count in this record's times, but not in its values."]}, "run_times": {"this_property": ["r²SCAN+U finite-difference Γ-point phonons with their ground state (24 atoms, 32 k-points, spin-polarised): 7.2 min on 16 vCPUs (AMD EPYC).", "r²SCAN+U single point with Berry-phase polarisation, 24 runs (24 atoms, 40 k-points, spin-polarised): 11 to 36 s each on 16 vCPUs (AMD EPYC), summing to 9.2 min.", "r²SCAN+U single point with Berry-phase polarisation, 13 runs (24 atoms, 40 k-points, spin-polarised): 29 to 90 s each on 4 vCPUs, summing to 13 min.", "HSE06 single point (24 atoms, 9 k-points, spin-polarised): 24 s on 16 vCPUs (AMD EPYC).", "HSE06 DFPT permittivity and Born charges with their ground state (24 atoms, 9 k-points, further k-points of its own for the field's response, spin-polarised): 4.6 min on 32 vCPUs (AMD EPYC).", "PBEsol+U single point, 2 runs (24 atoms, spin-polarised): 9 s (32 k-points) and 19 s (128 k-points) on 16 vCPUs (AMD EPYC).", "PBEsol+U relaxation (24 atoms, 32 k-points, spin-polarised, 7 steps): 23 s on 16 vCPUs (AMD EPYC).", "PBEsol+U single point with band energies, 2 runs (24 atoms, 128 k-points, spin-polarised): 22 s (bands at 7 k-points) and 36 s (bands at 106 k-points) on 16 vCPUs (AMD EPYC).", "PBEsol+U DFPT Γ-point phonons, permittivity and Born charges with their ground state (24 atoms, 32 k-points, further k-points of its own for the field's response, spin-polarised): 2.1 min on 16 vCPUs (AMD EPYC).", "Together these used 8.8 vCPU-hours."]}}